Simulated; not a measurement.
{"formula": "HgMn5Cl12", "space_group": "C2/m", "property": "orbital make-up of the electronic states", "method": {"name": "r²SCAN+U+rVV10 (U = 1.7 eV on Mn), with Löwdin's projections of the states", "program": "our DFT code", "known_error": "In our tests on eleven compounds of Cr to Ni, VASP's U, which acts on other orbitals than our DFT code's, gave the d states 1 to 9 points more of the valence edge, in one made the lowest empty state another band's, and moved the d states' centre up by up to 0.4 eV and the anion's p down by up to 0.6 in the five where those were compared, while another choice of orbitals often changes a share by 10 to 60% of itself."}, "notes": ["Our DFT code projects the states on free atoms' orbitals, made orthogonal by Löwdin's method, and our own script averages over energy, so counts and shares are approximate.", "A shell's centre is the mean energy of the middle 80% of its filled states, over all its element's atoms, and its marks are the means around their 10% and 90% points. Its count includes its share of the bonds, so a formally empty shell has one too.", "Energies are from the valence-band top, and states are counted down to −12 eV, or −17 for Hg 5d and Cl 3p. A shell may have gaps between its marks, so its centre is a mean and needn't be a level. Weight in a distant band can pull a mark far out, and the centre too.", "The U lowers the filled states of the shell that it acts on and raises the empty ones, so these figures depend on its size.", "The shares of the highest filled and the lowest empty state are means over any states that are degenerate with them. Those within 0.3 eV can differ, since a flatter band nearby can outweigh that state.", "These states are calculated without spin–orbit coupling, which would split Hg 5d.", "The remaining notes are on the crystal's structure and ground state.", "In our tests on five chlorides and bromides, the gap in r²SCAN with a U was up to 1.5 eV too narrow.", "r²SCAN+U+rVV10 can choose the wrong magnetic order, or give one to a crystal that really has none."], "caution": "Some of these results are doubtful; see the notes after them.", "values": {"filled_shells": {"Hg 5d": {"electrons_per_atom": 10.0, "centre_eV": -5.71, "lower_mark_eV": -6.0, "upper_mark_eV": -3.5}, "Mn 3d": {"electrons_per_atom": 5.2, "centre_eV": -2.78, "lower_mark_eV": -4.2, "upper_mark_eV": -0.7}, "Cl 3p": {"electrons_per_atom": 5.6, "centre_eV": -2.5, "lower_mark_eV": -4.2, "upper_mark_eV": -0.7}}, "shares_within_0.3_eV_of_the_valence_band_top_percent": {"Cl 3p": 65, "Mn 3d": 33, "the rest": 1}, "shares_within_0.3_eV_of_the_conduction_band_bottom_percent": {"Cl 3p": 33, "Mn 3d": 5, "the rest": 62}, "shares_of_the_highest_filled_state_percent": {"Cl 3p": 66, "Mn 3d": 33}, "shares_of_the_lowest_empty_state_percent": {"Cl 3p": 28, "Mn 3d": 6, "the rest": 66}, "other_spins_edge_below_the_valence_band_top_eV": 0.04, "other_spins_edge_above_the_conduction_band_bottom_eV": 0.08, "top_and_bottom_have_opposite_spins": false}, "structure": {"cell": {"a": 6.452, "b": 11.177, "c": 11.825, "beta": 79.53}, "sites": [["Hg", "2a", 0, 0, 0], ["Mn", "2d", 0, 0.5, 0.5], ["Mn", "4g", 0, 0.3333, 0], ["Mn", "4h", 0, 0.1667, 0.5], ["Cl", "4i", 0.2057, 0, 0.3816], ["Cl", "4i", 0.3905, 0, 0.8767], ["Cl", "8j", 0.2063, 0.3335, 0.3818], ["Cl", "8j", 0.1336, 0.1747, 0.1233]], "relaxed_in": "r²SCAN+U+rVV10 (U = 1.7 eV on Mn)", "starting_structure": "a calculated one from the Alexandria database"}, "ground_state": {"method": "r²SCAN+U+rVV10", "program": "our DFT code", "energy_above_hull_meV_per_atom": 9, "magnetic_order": "ferrimagnetic", "kind_of_order_is_decided_in_this_method": false}, "notes_on_the_results": {"notes": ["The rest of the states lies in shells that aren't named, such as most elements' outer s, or in no orbital, as between the atoms. At the conduction-band bottom it is so large that the named shells are a poor description. Most metals' empty p shells aren't projected on, so their neighbours' counts and shares take in part of that weight.", "The remaining notes are on the crystal's structure and ground state.", "The magnetic order is undecided, since the lowest states are too close to rank with confidence."]}, "run_times": {"this_property": ["Our DFT code, r²SCAN+U+rVV10 single point with density of states (18 atoms, 75 k-points, 500-point k-mesh for the density of states, spin-polarised): 2.5 min on 16 vCPUs (Intel Xeon)."]}}